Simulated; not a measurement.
{"formula": "Y2Au5Si3", "space_group": "Cmc2_1", "property": "Bader charges", "method": {"name": "r²SCAN, with Bader's analysis of the density", "program": "our DFT code", "known_error": "In our tests on over 100 crystals, our DFT code's and VASP's mean charges of an element differed by 0.01 e in the median, and by about 0.3 e at most, in perchlorates, where our DFT code's match a calculation with all the electrons."}, "notes": ["Sites are numbered by element in the order of the structure's list, and are given only where an element's atoms differ by 0.05 e or more.", "A Bader charge is not an oxidation state: in a salt it's usually smaller, and in an alloy it also counts how the atoms share the space.", "Our own script averages the atoms' charges, and gives any maximum of the density on a bond between two like atoms of a non-metal or metalloid to those atoms.", "Electrons between the atoms, as in an electride, count as an atom's unless the density has a maximum there.", "The values leave out spin–orbit coupling."], "structure": {"cell": {"a": 4.329, "b": 24.344, "c": 7.084}, "sites": [["Y", "4a", 0, 0.0203, 0], ["Y", "4a", 0, 0.3251, 0.0212], ["Au", "4a", 0, 0.1007, 0.3395], ["Au", "4a", 0, 0.1928, 0.8538], ["Au", "4a", 0, 0.2193, 0.2534], ["Au", "4a", 0, 0.3772, 0.5468], ["Au", "4a", 0, 0.4475, 0.1977], ["Si", "4a", 0, 0.1048, 0.6916], ["Si", "4a", 0, 0.2716, 0.5572], ["Si", "4a", 0, 0.4524, 0.7919]], "relaxed_in": "r²SCAN", "starting_structure": "a calculated one from the Alexandria database"}, "values": {"mean_charges_e": {"Y": 1.79, "Au": -0.9, "Si": 0.31}, "charges_of_unlike_sites_e": {"Au1": -1.06, "Au2": -0.71, "Au3": -0.95, "Au4": -0.54, "Au5": -1.25, "Si1": 0.34, "Si2": 0.46, "Si3": 0.12}, "mean_basin_volumes_Å3": {"Y": 14.7, "Au": 22.6, "Si": 14.8}}, "ground_state": {"method": "r²SCAN", "program": "our DFT code", "energy_above_hull_meV_per_atom": 44, "magnetic_order": "none"}, "run_times": {"this_property": ["Our DFT code, r²SCAN single point with Bader charges (20 atoms, 288 k-points): 72 s on 16 vCPUs (Intel Xeon)."]}}